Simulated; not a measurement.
{"step": "SiF* → F* + Si*", "face": "C49-TiSi₂(021)", "about": "Part of a network of reactions for the thermal atomic layer deposition of TiSi2 on itself. The slab was cut from the crystal at rev-vdW-DF2's lattice (a = 3.537, b = 13.585, c = 3.572 Å), and is 8.6 Å thick, with its lowest 56% of atoms held and Si outermost. In rev-vdW-DF2 it had the lowest surface energy, by only 0.1%, of 34 endings of 9 low-index faces that aren't polar, each in its smallest cell, at chemical potentials midway between those of the film's equilibria with its two neighbouring solids. In rev-vdW-DF2's tests of this slab with Cl, CO and an adatom, a finer k-mesh than the energies' moved an energy of adsorption by up to 0.010 eV (0.7%), a wider cell (where the site was the same) by 0.01 eV (0.8%), and more held layers by 0.04 eV (3.3%), where the percentages are of those energies' mean size. By rev-vdW-DF2's static energies this ending would take up more Si even at the film's Si-poor limit, so a lone fragment here binds to a face that would probably be partly covered. The solid TiSi2 of a cycle's reactions is the usual form, against which this one's static energy is -0.015 eV an atom in rev-vdW-DF2. The film is taken to be this form of the crystal, though it may grow in another, or be amorphous.", "method": "Plane-wave PAW DFT in our DFT code. rev-vdW-DF2 made the structures and vibrations, from starts that learned potentials proposed, and r²SCAN+rVV10, optB88-vdW and RPBE are single points on those structures. optB88-vdW is close kin to rev-vdW-DF2, so their agreement shows little, and RPBE has no dispersion, so it binds large fragments too weakly. A star marks what is adsorbed. Each fragment is alone in its cell on a clean face, where a film that grows is crowded and rough. Energies are electronic, with no zero-point energy unless they say so. The slab is Ti30Si60, with its lowest 50 atoms held, in a cell of 1.36 nm² by 25 Å, with a dipole correction. Its k-mesh is 2×2 shifted for structures and 3×3 for energies, which are extrapolated from a Gaussian smearing of 0.2 eV. Each energy had a search for lower electronic states. rev-vdW-DF2's also tested for a magnet, and the other methods have spin only where it found one. Wavenumbers are with the slab held still, so by the reduced mass the stretch of a bond to one of its atoms is too low, by up to about half where that atom is much the lighter. Reactants and products are each at their lowest found, and apart, from runs that aren't among those timed here. Atoms count as bonded within 1.22 times the sum of their covalent radii plus 0.1 Å, and hollows of different stacking aren't told apart.", "search": "The learned potential PET-MAD began 18 scans and 40 guesses with the bonds half made, and refined the lowest, which it also tried at 24 other places. Another learned potential climbed from 32 copies of the lowest tops. DFT tried 2 of the lowest paths, and a lower one may exist. Moves between sites and conformers are taken to be faster than the step. One calculator jumped between all these structures, which is the likely cause of any warning on its trajectory's energy.", "known_errors": ["Against 15 barriers of small molecules on Ru, Rh, Ir and NiAl, derived from measurements (three are those of functionals that match molecular beams, one of them RPBE), the mean absolute error was 0.41 eV (46% of the mean size) in rev-vdW-DF2, 0.50 (55%) in r²SCAN+rVV10, 0.35 (39%) in optB88-vdW and 0.16 (18%) in RPBE. On average rev-vdW-DF2 put the 7 from the gas 0.56 eV (77%) too low, the 5 splittings on the surface 0.29 eV (31%) too low and the 3 recombinations 0.28 eV (22%) too high. In rev-vdW-DF2, 29 differences between them of over 0.2 eV (0.87 on average) were 58% off, and 86% had the right sign. So rev-vdW-DF2 missed our pass mark (0.2 eV and 25%, with differences under 50% off and 85% right in sign). RPBE met it. Trends between faces are barely tested. No measured case had a halogen, a precursor or a large ligand, or was on Mo or a silicide.", "A random 162 steps were searched again on PET-MAD alone, about three times as hard and from another seed. In rev-vdW-DF2 its top was over 0.1 eV lower (about 14% of a typical barrier) in 24, and that much higher in 11. Only 10 of the lower ones were converged saddles that lead to the products, and those were at most 0.5 eV lower.", "As a test of the program alone, VASP made r²SCAN+rVV10 single points on the same structures for 1099 steps of smaller fragments without spin. Its barriers differed from our DFT code's by a mean 0.004 eV (0.6% of their mean size), and by at most 0.03."], "outcome": "The top is a saddle that was converged on DFT's forces, with a negative curvature along its mode. DFT relaxations from its two sides gave the structures before and after it. Those could stop at 0.05 eV/Å, so either may be a shelf and no true minimum.", "top_above_the_reactants_eV": {"rev-vdW-DF2": 1.16, "r²SCAN+rVV10": 1.33, "optB88-vdW": 0.97, "RPBE": 1.37, "range": "0.40 eV, 33% of their mean size (0.36 eV without RPBE)"}, "reaction_energy_eV": {"rev-vdW-DF2": 0.23, "r²SCAN+rVV10": 0.2, "optB88-vdW": 0.15, "RPBE": 0.35, "range": "0.20 eV, 86% of their mean size (0.08 eV without RPBE)", "signs": "agree"}, "rates": {"about": "By transition-state theory, at kT/h over the highest in free energy of the top and the two sides, with no tunnelling, diffusion or count of equivalent paths. Where two fragments meet, a constant is per site, and is to be multiplied by both coverages. The adsorbate's atoms vibrate harmonically on a rigid slab, with imaginary modes and those under 50 cm⁻¹ raised to that, which understates the entropy of what is loosely bound.", "°C": [200, 300, 400], "forward": {"rev-vdW-DF2_zero_point_change_to_the_top_eV": -0.03, "rev-vdW-DF2_prefactor_over_the_top_at_300_°C_per_s": "3.9e+12", "log10_rate_constant_per_s": {"rev-vdW-DF2": [0.6, 2.7, 4.2], "r²SCAN+rVV10": [-1.3, 1.2, 2.9], "optB88-vdW": [2.6, 4.4, 5.6], "RPBE": [-1.7, 0.8, 2.6], "range": [4.3, 3.6, 3.0], "range_without_RPBE": [3.9, 3.2, 2.7]}}, "backward": {"rev-vdW-DF2_zero_point_change_to_the_top_eV": -0.02, "rev-vdW-DF2_prefactor_over_the_top_at_300_°C_per_s": "3.0e+12", "log10_rate_constant_per_s": {"rev-vdW-DF2": [2.8, 4.5, 5.7], "r²SCAN+rVV10": [0.6, 2.7, 4.2], "optB88-vdW": [3.9, 5.4, 6.5], "RPBE": [1.9, 3.7, 5.1], "range": [3.3, 2.7, 2.3], "range_without_RPBE": [3.3, 2.7, 2.3]}}}, "in_rev-vdW-DF2": {"apart": {"SiF*": "Si to 4 Si and 2 Ti", "F*": "F to 1 Si and 1 Ti", "Si*": "Si to 2 Si and 2 Ti"}, "along_the_path": {"before": {"eV_against_the_top_on_the_structures_mesh": -0.3, "parting_F1–Si2_Å": 1.79, "bonded": "F to 1 Ti; Si to 2 Si and 2 Ti"}, "top": {"eV_against_the_top_on_the_structures_mesh": 0.0, "parting_F1–Si2_Å": 2.17, "bonded": "F to 2 Ti; Si to 2 Si and 2 Ti"}, "after": {"eV_against_the_top_on_the_structures_mesh": -0.18, "parting_F1–Si2_Å": 2.78, "bonded": "F to 2 Ti; Si to 2 Si and 2 Ti"}}, "at_the_top": {"bonds_to_the_slab_Å": {"F1–Ti(s)": [2.13, 2.35], "Si2–Si(s)": [2.33, 2.38], "Si2–Ti(s)": [2.94, 3.1]}, "own_bonds_Å": {"F1–Si2": 2.17}, "bader_charge_e": -0.48, "bader_charges_e": {"F1": -0.8, "Si2": 0.33}, "work_function_eV": {"clean": 4.95, "with_it": 4.92}, "d_band_centre_of_the_bonded_atoms_when_clean_eV": 1.01, "largest_move_of_a_slab_atom_Å": 1.44, "wavenumbers_cm-1": "172i 103 206 212 289 302", "structure_Å": "F1 0.00 0.00 0.46; Si2 1.97 0.28 1.34; Ti(s) 0.98 -1.16 -1.03; Ti(s) -1.53 1.06 -0.98; Ti(s) 3.27 1.29 -1.29; Si(s) 1.60 2.40 0.43; Si(s) 3.46 -1.07 0.07"}}, "notes_on_the_results": {"doubts": ["The top moves an atom of the slab by 1.44 Å, so it doesn't simply lie on the face as that was cut."]}, "run_times": ["a search for a fragment's poses with the learned potential PET-MAD (92 atoms): 109 s on 16 vCPUs (AMD EPYC).", "a search for a step's saddles with the learned potential PET-MAD (92 atoms): 636 s on 16 vCPUs (AMD EPYC).", "rev-vdW-DF2 search for a saddle and its ends in our DFT code, with the learned potential PET-MAD choosing the steps (92 atoms): 776 s on 16 vCPUs (Intel Xeon).", "rev-vdW-DF2 relaxation of a slab in our DFT code (90 atoms): 52 s on 16 vCPUs (Intel Xeon).", "rev-vdW-DF2 single point on a slab in our DFT code, with a search for lower electronic states, 3 runs (90 to 92 atoms): 31 to 956 s each on 16 vCPUs (AMD EPYC, Intel Xeon).", "r²SCAN+rVV10 single point on a slab in our DFT code, with a search for lower electronic states, 2 runs (90 to 92 atoms): 119 to 447 s each on 16 vCPUs (AMD EPYC, Intel Xeon).", "optB88-vdW single point on a slab in our DFT code, with a search for lower electronic states, 2 runs (90 to 92 atoms): 33 to 172 s each on 16 vCPUs (AMD EPYC, Intel Xeon).", "RPBE single point on a slab in our DFT code, with a search for lower electronic states, 2 runs (90 to 92 atoms): 44 to 74 s each on 16 vCPUs (AMD EPYC, Intel Xeon).", "searches for saddles and their ends with a learned potential, and not DFT (92 atoms): 35 s on one shared H100.", "rev-vdW-DF2 force constants of an adsorbate by finite differences in our DFT code (92 atoms): 227 s on 16 vCPUs (Intel Xeon)."]}